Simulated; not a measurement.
{"formula": "Ge2S3", "space_group": "Pnma", "property": "point defect", "of": {"defect": "F on S's site", "site": ["S", "4c", 0.025, 0.25, 0.3962]}, "method": {"name": "HSE06 supercell at one k-point, with the atoms held where r²SCAN+rVV10 left them after a search in PBEsol, and corrected for its size", "program": "VASP 6.6.1, with our DFT code for the band gap and the permittivities, and pydefect 0.10.1 for the correction"}, "notes": ["Charges from +1 to −1 were calculated, in a supercell of 80 atoms whose images lie 11.2 Å apart. There, at one mean-value k-point, away from Γ, VASP relaxed 13 defect structures with PBEsol, and then, with r²SCAN+rVV10, the best at each charge that the defect held. A relaxation stops, often at its first step in the second functional, once it is predicted to gain under 4 meV more in the first or 8 meV in the second, and that gain is counted. One that runs out of steps may have up to 50 meV left. The size correction (after Kumagai and Oba) uses a static permittivity of 13 to 21 by axis. Of three sites it is on the one that is lowest at a charge of +1, by 0.12 and 0.28 eV in PBEsol. Its other charges were started only there, and on another site its levels may differ.", "Only the nearest neighbours are listed, so longer bonds may be left out."], "caution": "Some of these results are doubtful; see the notes after them.", "values": {"host_band_gap_eV": 0.99, "stable_charges": [1, 0], "further_charges_may_be_stable": true, "transition_levels": [{"charges": "+1/0", "above_valence_band_eV": null, "below_conduction_band_eV": null}]}, "structure": {"cell": {"a": 8.741, "b": 3.472, "c": 13.639}, "sites": [["Ge", "4c", 0.0546, 0.25, 0.1631], ["Ge", "4c", 0.1523, 0.25, 0.5518], ["S", "4c", 0.025, 0.25, 0.3962], ["S", "4c", 0.1759, 0.25, -0.0011], ["S", "4c", 0.2664, 0.25, 0.709]], "relaxed_in": "r²SCAN+rVV10", "starting_structure": "a guess, made by putting other elements into another crystal's structure, and relaxing or resizing it with learned potentials"}, "ground_state": {"method": "r²SCAN+rVV10", "program": "our DFT code", "energy_above_hull_meV_per_atom": 83, "magnetic_order": "none"}, "notes_on_the_results": {"notes": ["VASP then ran HSE06 on three of the defect's structures and on the perfect cell, with the atoms held. Those are the states that were stable in r²SCAN or might become so, and the hybrid hasn't tested any other charge. The valence-band top is the perfect cell's highest level, moved by r²SCAN's step from its k-point to the true top, and the gap of 1.0 eV is HSE06's by our DFT code.", "A carrier is widely spread in the hybrid. In so small a cell its exchange with itself and the size correction then make its level too deep, so that isn't settled.", "As the Fermi level rises through the gap, the defect's charge goes from +1 to 0. (+1/0) isn't settled, and came out 0.86 eV above the valence-band top and 0.12 eV below the conduction-band bottom. No negative state was found to be stable in the gap (though the crossing (0/−1) lies only 0.07 eV inside the conduction band).", "Counting from the valence-band top, the study from r²SCAN+rVV10's energies, in the same gap, has (+1/0) not settled.", "At a charge of +1, it has 2 Ge at 1.94 to 2.45 Å, where S had 3 Ge at 2.40 to 2.43 Å (of which 1 Ge is now 2.76 Å away), and lies 0.5 Å off the site. At a charge of 0, with one unpaired electron and 47% of the atoms' spin on three Ge and three S, it has 2 Ge at 1.91 to 2.56 Å, where S had 3 Ge at 2.40 to 2.43 Å (of which 1 Ge is now 2.73 Å away), and lies 0.4 Å off the site.", "At a charge of 0 a carrier has a wide orbital, which in so small a cell gains up to 0.08 eV too much by exchange with itself, so it may be bound that much less. At a charge of 0 the structure wasn't relaxed in the hybrid, and may spread the electron too far in so polar a crystal, so its level may be deeper.", "Not every starting structure settled in the search for a distortion that traps an electron at a charge of +1, so a lower state at a charge of 0 may have been missed. At a charge of −1 the extra electrons spread widely from each of the search's usual starting structures that settled in PBEsol, whose conduction band lies too low. So four distorted starting structures were relaxed again at a k-point where that band lies 0.21 eV higher. None gave a settled structure with those electrons localised in the gap. A DX centre isn't ruled out.", "The remaining notes are on the crystal's structure and ground state.", "At its size, the gap in r²SCAN+rVV10 is typically 20 to 40% too narrow, by our tests, and can be under half the real one."], "on_the_method": {"known_error": "Twenty donors' levels were 0.13 eV from measured ones on average, but the eight deeper than 0.1 eV were 0.3 off and the worst 1.2."}}, "run_times": {"this_property": ["Our DFT code, r²SCAN single point, 2 runs (20 atoms): 10 s (20 k-points) and 21 s (96 k-points) on 4 vCPUs.", "Our DFT code, r²SCAN single point with band energies, 2 runs (20 atoms, 60 k-points): 8 s (bands at 26 k-points) and 14 s (bands at 85 k-points) on 16 vCPUs (AMD EPYC).", "Our DFT code, r²SCAN single point with band energies (20 atoms, 60 k-points, bands at 7 k-points): 15 s on 4 vCPUs (AMD EPYC).", "Our DFT code, HSE06 single point with band energies (20 atoms, 32 k-points, bands at 5 k-points): 3.5 min on 32 vCPUs (AMD EPYC).", "Our DFT code, r²SCAN single point with band energies (20 atoms, 72 k-points, bands at 4 k-points): 23 s on 4 vCPUs (Intel Xeon).", "Our DFT code, r²SCAN DFPT Γ-point phonons, permittivity and Born charges with their ground state (20 atoms, 96 k-points, further k-points of its own for the field's response): 1.8 min on 16 vCPUs (AMD EPYC).", "pydefect, finite-size charge corrections, 14 runs: 2 to 3 s each on 4 vCPUs (AMD EPYC), summing to 31 s.", "Its runs, timed or not, include those on the perfect crystal, and the semilocal search for the defect's structures."]}}